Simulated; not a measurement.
{"formula": "Ba7AsS5", "space_group": "Cmcm", "property": "electric field gradients and quadrupole couplings", "method": {"name": "r²SCAN+rVV10", "program": "dft", "known_error": "In our tests on 74 crystals, none a known magnet or with a U, 83 quadrupole couplings lay typically 10% from the measured ones, but small ones can be far off, and in four salts with nearly degenerate d orbitals Fe's Mössbauer splittings were mostly 1.6 to 3 times too large."}, "notes": ["The gradients are for atoms at rest. Vzz is the tensor's principal value of largest size. A coupling is the size of eQVzz/h, for the isotope's tabulated quadrupole moment Q (Stone, IAEA, INDC(NDS)-0833, 2021). A site's number counts its element's sites in the structure's order.", "The gradients are those of the magnetic state, whose order, uneven filling of the orbitals or slight distortion can give a site a gradient or an asymmetry that the structure's symmetry forbids. Where it makes a site's atoms differ, the largest is given. An NQR line leaves out the hyperfine field of that order, which would split it.", "The remaining notes are on the crystal's structure and ground state.", "r²SCAN+rVV10 can give a metal moments that are too large, or that the real one lacks, and can choose the wrong order."], "caution": "Some of these results are doubtful; see the notes after them.", "structure": {"cell": {"a": 4.548, "b": 14.842, "c": 26.621}, "sites": [["Ba", "4c", 0, 0.456, 0.25], ["Ba", "8f", 0, 0.089, 0.6086], ["Ba", "8f", 0, 0.1839, 0.1786], ["Ba", "8f", 0, 0.3635, 0.5356], ["As", "4c", 0, 0.7943, 0.25], ["S", "4a", 0, 0, 0], ["S", "8f", 0, 0.2737, 0.0731], ["S", "8f", 0, 0.4555, 0.6423]], "relaxed_in": "r²SCAN+rVV10", "starting_structure": "a calculated one from the Alexandria database"}, "values": {"sites": {"Ba1": {"Vzz_1e21_V_per_m2": 0.55, "asymmetry": 0.89, "isotope": "137Ba", "quadrupole_coupling_size_MHz": 3.13, "highest_NQR_line_MHz": 1.76}, "Ba2": {"Vzz_1e21_V_per_m2": 8.95, "asymmetry": 0.19, "isotope": "137Ba", "quadrupole_coupling_size_MHz": 51.1, "highest_NQR_line_MHz": 25.7}, "Ba3": {"Vzz_1e21_V_per_m2": 8.16, "asymmetry": 0.3, "isotope": "137Ba", "quadrupole_coupling_size_MHz": 46.6, "highest_NQR_line_MHz": 23.6}, "Ba4": {"Vzz_1e21_V_per_m2": -1.23, "asymmetry": 0.73, "isotope": "137Ba", "quadrupole_coupling_size_MHz": 7.04, "highest_NQR_line_MHz": 3.82}, "As": {"Vzz_1e21_V_per_m2": -8.67, "asymmetry": 0.62, "Vzz_axis": "along a", "isotope": "75As", "quadrupole_coupling_size_MHz": 65.2, "highest_NQR_line_MHz": 34.6}, "S1": {"Vzz_1e21_V_per_m2": 0.53, "asymmetry": 0.06, "isotope": "33S", "quadrupole_coupling_size_MHz": 0.887, "highest_NQR_line_MHz": 0.444}, "S2": {"Vzz_1e21_V_per_m2": -0.45, "asymmetry": 0.04, "isotope": "33S", "quadrupole_coupling_size_MHz": 0.76, "highest_NQR_line_MHz": 0.38}, "S3": {"Vzz_1e21_V_per_m2": -0.44, "asymmetry": 0.28, "isotope": "33S", "quadrupole_coupling_size_MHz": 0.731, "highest_NQR_line_MHz": 0.37}}}, "ground_state": {"method": "r²SCAN+rVV10", "program": "dft", "energy_above_hull_meV_per_atom": 31, "magnetic_order": "ferromagnetic", "kind_of_order_is_decided_in_this_method": false}, "notes_on_the_results": {"notes": ["By Löwdin's projections, As's p orbital along the axis of Vzz holds 1.38 electrons, and the two across it 1.33 each on average. These counts move charge from anions to cations, so they compare only between sites with like neighbours, and to about 0.03 electron. In our tests an imbalance of under 0.2 electron followed the gradient poorly.", "At Ba1, Ba2, Ba3, Ba4, S1, S2 and S3, a coarser mesh of k-points may change the gradient by up to a quarter, or by 0.04 × 10²¹ V/m² where it is small.", "Where the asymmetry is near 1, Vzz's sign and axis say little.", "The remaining notes are on the crystal's structure and ground state.", "The magnetic order is undecided, since a rougher run with opposed spins, which are slight within the atomic spheres, ended near or below parallel spins and wasn't followed up.", "The ground state's Fermi level lies about 0.3 eV above a gap of about 0.8 eV, with 2 electrons between them for every 26 atoms."]}, "run_times": {"this_property": ["r²SCAN+rVV10 single point with electric field gradients, 2 runs (26 atoms, spin-polarised): 91 s (54 k-points) and 95 s (160 k-points) on 16 vCPUs (AMD EPYC).", "r²SCAN+rVV10 single point (26 atoms, 96 k-points, spin-polarised): 99 s on 16 vCPUs (AMD EPYC).", "Together these used 76 vCPU-minutes."]}}